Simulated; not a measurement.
{"series": "Gases through monolayer 1H-MoS₂ with one S vacancy in the upper face", "what_changes": "the gas", "about": "These values are gathered from the members' own records, and the series may have further members that aren't given here. A pair of members is compared in the methods that have both. The methods disagree on it if two put it in opposite orders, each by more than any stated margin, and it's otherwise too close to tell if one is within that margin. Signs are counted likewise. A percentage is null where the mean size is within the margin. Agreement between methods doesn't show that they're right.", "quantities": [{"quantity": "the highest saddle on the lowest way through that was found, over the free gas and the empty sheet (negative where it's no barrier to a molecule that comes from the gas), in eV", "methods_and_checks": ["Plane-wave PAW DFT in VASP 6.6.1, on a neutral, free-standing sheet. r²SCAN+rVV10 (in TaS₂ and NbS₂, rev-vdW-DF2) relaxed the minima and paths, which the learned potential PET-MAD-S 1.6 proposed, and the other functionals are single points at its structures. Energies are static, with no zero-point terms. This kind missed four of its five marks against measurements, in r²SCAN+rVV10, one of them only for want of two rates. The barriers out of bilayer silica's cage for Ar, Kr and Xe are 1% under, 11% over and 22% over those that we infer from release temperatures on Ru (Zhong et al., Adv. Funct. Mater. 29, 1806583), so their rise from Ar to Xe is 57% too steep. Ten wells on graphene are 19% deeper in all than values scaled from graphite's, and neon's twice as deep. Three wells' heights are within 4%. Of twelve measured limits on rates through perfect sheets, ten are met, and for two we have no rate. We found no measured barrier for a known vacancy, boundary or hole, so those are unchecked. The search can miss a lower path or minimum. Eight random cases were searched again, harder and from another seed: seven gave the same within 2 meV, and one a top 16% higher. In cells 1.8 times as large, three cases on graphene and h-BN had tops and wells within 7%. The other functionals are at the main one's lattice constant, so part of their spread is strain. In graphene and h-BN, RPBE gains about 0.8 eV for each Å by which the sheet's bonds lengthen in all, which can be most of a low barrier, and rev-vdW-DF2 a third of that. On the chalcogenides that turns the relaxations' noise into up to 0.01 eV, or all of helium's well. "], "members": [{"member": "H₂", "note": "There is no barrier to give, as the learned potential found no way on which the gas came through whole and left the sheet's atoms in their places. DFT didn't test that. The search met a minimum in which the gas has broken, 0.26 eV under the free gas in r²SCAN+rVV10, which includes any change in the sheet's own form. The barrier to that wasn't calculated."}, {"member": "He", "r²SCAN+rVV10": 5.18, "HSE06+D3(BJ)": 5.13, "rev-vdW-DF2": 5.1, "RPBE+D3(0)": 5.3}, {"member": "H₂O", "note": "There is no barrier to give, as the learned potential found no way on which the gas came through whole and left the sheet's atoms in their places. DFT didn't test that."}, {"member": "HF", "note": "There is no barrier to give, as the learned potential found no way on which the gas came through whole and left the sheet's atoms in their places. DFT didn't test that."}, {"member": "Ne", "r²SCAN+rVV10": 8.12, "HSE06+D3(BJ)": 8.3, "rev-vdW-DF2": 8.14, "RPBE+D3(0)": 8.64}, {"member": "N₂", "note": "There is no barrier to give, as the learned potential found no way on which the gas came through whole and left the sheet's atoms in their places. DFT didn't test that. The search met a minimum in which the gas has bonded to the sheet, 0.17 eV over the free gas in r²SCAN+rVV10, which includes any change in the sheet's own form. The barrier to that wasn't calculated."}, {"member": "O₂", "note": "There is no barrier to give, as the learned potential found no way on which the gas came through whole and left the sheet's atoms in their places. DFT didn't test that. The search met a minimum in which the gas has broken, 3.58 eV under the free gas in r²SCAN+rVV10, which includes any change in the sheet's own form. The barrier to that wasn't calculated."}, {"member": "Ar", "note": "There is no barrier to give, as the learned potential found no way on which the gas came through whole and left the sheet's atoms in their places. DFT didn't test that."}], "agreement": {"margin": 0.05, "all methods": {"on_each_member's_sign": {"agree": 2, "disagree": 0}, "on_each_pair's_order": {"agree": 1, "disagree": 0}}, "HSE06+D3(BJ) against r²SCAN+rVV10": {"on_each_member's_sign": {"agree": 2, "disagree": 0}, "on_each_pair's_order": {"agree": 1, "disagree": 0}, "mean_difference": 0.065, "mean_absolute_difference_as_percent_of_the_mean_size": 1.7, "mean_absolute_difference_in_changes_between_members_as_percent_of_their_mean_size": 7.8}, "rev-vdW-DF2 against r²SCAN+rVV10": {"on_each_member's_sign": {"agree": 2, "disagree": 0}, "on_each_pair's_order": {"agree": 1, "disagree": 0}, "mean_difference": -0.03, "mean_absolute_difference_as_percent_of_the_mean_size": 0.8, "mean_absolute_difference_in_changes_between_members_as_percent_of_their_mean_size": 3.4}, "RPBE+D3(0) against r²SCAN+rVV10": {"on_each_member's_sign": {"agree": 2, "disagree": 0}, "on_each_pair's_order": {"agree": 1, "disagree": 0}, "mean_difference": 0.32, "mean_absolute_difference_as_percent_of_the_mean_size": 4.8, "mean_absolute_difference_in_changes_between_members_as_percent_of_their_mean_size": 13.6}}}, {"quantity": "the lowest unbonded minimum that was found at the opening before any hump of the way through, from above, over the free gas and the empty sheet (negative where it binds), in eV", "methods_and_checks": ["Plane-wave PAW DFT in VASP 6.6.1, on a neutral, free-standing sheet. r²SCAN+rVV10 (in TaS₂ and NbS₂, rev-vdW-DF2) relaxed the minima and paths, which the learned potential PET-MAD-S 1.6 proposed, and the other functionals are single points at its structures. Energies are static, with no zero-point terms. This kind missed four of its five marks against measurements, in r²SCAN+rVV10, one of them only for want of two rates. The barriers out of bilayer silica's cage for Ar, Kr and Xe are 1% under, 11% over and 22% over those that we infer from release temperatures on Ru (Zhong et al., Adv. Funct. Mater. 29, 1806583), so their rise from Ar to Xe is 57% too steep. Ten wells on graphene are 19% deeper in all than values scaled from graphite's, and neon's twice as deep. Three wells' heights are within 4%. Of twelve measured limits on rates through perfect sheets, ten are met, and for two we have no rate. We found no measured barrier for a known vacancy, boundary or hole, so those are unchecked. The search can miss a lower path or minimum. Eight random cases were searched again, harder and from another seed: seven gave the same within 2 meV, and one a top 16% higher. In cells 1.8 times as large, three cases on graphene and h-BN had tops and wells within 7%. The other functionals are at the main one's lattice constant, so part of their spread is strain. In graphene and h-BN, RPBE gains about 0.8 eV for each Å by which the sheet's bonds lengthen in all, which can be most of a low barrier, and rev-vdW-DF2 a third of that. On the chalcogenides that turns the relaxations' noise into up to 0.01 eV, or all of helium's well. "], "members": [{"member": "H₂", "r²SCAN+rVV10": -0.066, "HSE06+D3(BJ)": -0.109, "rev-vdW-DF2": -0.07, "RPBE+D3(0)": -0.086}, {"member": "He", "r²SCAN+rVV10": -0.021, "HSE06+D3(BJ)": -0.037, "rev-vdW-DF2": -0.026, "RPBE+D3(0)": -0.031}, {"member": "H₂O", "r²SCAN+rVV10": -0.218, "HSE06+D3(BJ)": -0.232, "rev-vdW-DF2": -0.184, "RPBE+D3(0)": -0.225}, {"member": "HF", "r²SCAN+rVV10": -0.234, "HSE06+D3(BJ)": -0.227, "rev-vdW-DF2": -0.202, "RPBE+D3(0)": -0.239}, {"member": "Ne", "r²SCAN+rVV10": -0.087, "HSE06+D3(BJ)": -0.064, "rev-vdW-DF2": -0.052, "RPBE+D3(0)": -0.053}, {"member": "N₂", "r²SCAN+rVV10": -0.147, "HSE06+D3(BJ)": -0.206, "rev-vdW-DF2": -0.139, "RPBE+D3(0)": -0.156}, {"member": "O₂", "r²SCAN+rVV10": -0.168, "HSE06+D3(BJ)": -0.157, "rev-vdW-DF2": -0.152, "RPBE+D3(0)": -0.137}, {"member": "Ar", "r²SCAN+rVV10": -0.151, "HSE06+D3(BJ)": -0.192, "rev-vdW-DF2": -0.135, "RPBE+D3(0)": -0.136}], "agreement": {"margin": 0.02, "all methods": {"on_each_member's_sign": {"agree": 8, "disagree": 0}, "on_each_pair's_order": {"agree": 23, "disagree": 2, "too_close_to_tell": 3}}, "HSE06+D3(BJ) against r²SCAN+rVV10": {"on_each_member's_sign": {"agree": 8, "disagree": 0}, "on_each_pair's_order": {"agree": 23, "disagree": 2, "too_close_to_tell": 3}, "mean_difference": -0.0165, "mean_absolute_difference_as_percent_of_the_mean_size": 19.6, "mean_absolute_difference_in_changes_between_members_as_percent_of_their_mean_size": 39.6}, "rev-vdW-DF2 against r²SCAN+rVV10": {"on_each_member's_sign": {"agree": 8, "disagree": 0}, "on_each_pair's_order": {"agree": 23, "disagree": 0, "too_close_to_tell": 5}, "mean_difference": 0.0165, "mean_absolute_difference_as_percent_of_the_mean_size": 13.7, "mean_absolute_difference_in_changes_between_members_as_percent_of_their_mean_size": 21.7}, "RPBE+D3(0) against r²SCAN+rVV10": {"on_each_member's_sign": {"agree": 8, "disagree": 0}, "on_each_pair's_order": {"agree": 23, "disagree": 1, "too_close_to_tell": 4}, "mean_difference": 0.00363, "mean_absolute_difference_as_percent_of_the_mean_size": 12.0, "mean_absolute_difference_in_changes_between_members_as_percent_of_their_mean_size": 26.3}}}]}